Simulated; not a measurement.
{"formula": "Ge3(PO4)F3", "space_group": "R3", "property": "band gap", "method": {"name": "HSE06, without phonons or spin–orbit coupling, but for the values that name the coupling", "program": "dft", "known_error": "In our tests on crystals other than halides to which it gave 4 to 6 eV, HSE06 missed 14 measured band gaps by 0.4 eV on average, nearly always too narrow, and 28 edges of absorption by as much, either way."}, "notes": ["HSE06's band edges were sought on its k-mesh, at points where the ground state's bands lie at or near their edges, and where its own levels pointed to a narrower gap. So a place that symmetry doesn't fix is usually taken from those bands, and is only rough.", "Coordinates of k are in the reciprocal axes of the conventional cell."], "caution": "The crystal's structure or ground state is in some doubt; see the notes after the results.", "structure": {"cell": {"a": 11.607, "c": 4.557}, "sites": [["Ge", "9b", 0.1005, 0.5391, 0], ["P", "3a", 0, 0, 0.8659], ["O", "3a", 0, 0, 0.529], ["O", "9b", 0.0938, 0.9507, 0.9725], ["F", "9b", 0.1299, 0.3965, 0.0701]], "relaxed_in": "r²SCAN", "starting_structure": "a calculated one from the Open Quantum Materials Database"}, "values": {"band_gap_eV": 5.58, "gap_type": "indirect", "valence_top_at": "near k = (0, 0, 0.09)", "conduction_bottom_at": "zone-boundary point k = (0.5, 0.5, 0)", "least_direct_gap_eV": 5.72, "least_direct_gap_at": "zone-boundary point k = (0.5, 0.5, 0)", "band_gap_with_spin_orbit_eV": 5.57}, "ground_state": {"method": "r²SCAN", "program": "dft", "energy_above_hull_meV_per_atom": 24, "band_gap_eV": 4.83, "magnetic_order": "none"}, "notes_on_the_results": {"notes": ["The gap with spin–orbit coupling is HSE06's, less the 0.01 eV that the coupling takes from the gap in r²SCAN on this structure.", "The remaining notes are on the crystal's structure and ground state.", "The crystal's relaxation moved far from the starting structure."]}, "run_times": {"this_property": ["HSE06 single point with band energies (11 atoms, 32 k-points, bands at 2 k-points): 15 s on 16 vCPUs (AMD EPYC).", "r²SCAN+SOC single point with band energies (11 atoms, 54 k-points, with a search for the band edges over many further k-points): 17 s on 16 vCPUs (AMD EPYC).", "Together these used 8.5 vCPU-minutes.", "Of these, the runs added for a study of the band edges with spin–orbit coupling (methods run: r²SCAN+SOC) used 4.5 vCPU-minutes.", "A calculation may also rest on runs that weren't added for it."]}}